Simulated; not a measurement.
{"formula": "Ge3N4", "space_group": "Fd-3m", "property": "stiffness", "units": {"bulk modulus": "GPa", "isotropic shear modulus": "GPa", "isotropic Young's modulus": "GPa", "elastic constant C₁₁": "GPa", "elastic constant C₁₂": "GPa", "elastic constant C₁₃": "GPa", "elastic constant C₃₃": "GPa", "elastic constant C₄₄": "GPa", "elastic constant C₆₆": "GPa"}, "notes": ["The starting structure is a calculated one from the Materials Project, with 14 atoms in the primitive cell.", "A method without structure_from relaxed the crystal itself. Its time sums all of its runs on this crystal, with any search of magnetic orders. A method with structure_from starts from that ground state, whose runs its time leaves out, and so does one with relaxed_again_from, which then relaxes the crystal by its own method. Runs on elements and free atoms, which many crystals share, are mostly left out too. Machines differ, so like runs' times can differ severalfold. K-points are counted before symmetry."], "calculated": {"learned potentials": [{"method": "PET-MAD, Reuss's bound at 300 K, on a structure that the potential relaxed and DFT didn't", "program": "the learned potential PET-MAD", "relaxed_again_from": "r²SCAN", "calculation": "quasi-harmonic phonons in a learned potential", "values": {"bulk modulus": 224}, "details": {"bulk modulus": "and 235.6 at 0 K without vibrations"}, "vCPU_hours": 0.079, "longest_run": "The learned potential PET-MAD, relaxation, and quasi-harmonic phonons in supercells (14-atom unit cell): 62 s on 4 vCPUs (AMD EPYC)"}, {"method": "PET-OMAD, Reuss's bound at 300 K, on a structure that the potential relaxed and DFT didn't", "program": "the learned potential PET-OMAD", "relaxed_again_from": "r²SCAN", "calculation": "quasi-harmonic phonons in a learned potential", "values": {"bulk modulus": 220}, "details": {"bulk modulus": "and 227.4 at 0 K without vibrations"}, "vCPU_hours": 0.074, "longest_run": "The learned potential PET-OMAD, relaxation, and quasi-harmonic phonons in supercells (14-atom unit cell): 59 s on 4 vCPUs (AMD EPYC)"}, {"method": "PET-OMat, Reuss's bound at 300 K, on a structure that the potential relaxed and DFT didn't", "program": "the learned potential PET-OMat", "relaxed_again_from": "r²SCAN", "calculation": "quasi-harmonic phonons in a learned potential", "values": {"bulk modulus": 197}, "details": {"bulk modulus": "and 207.0 at 0 K without vibrations"}, "vCPU_hours": 0.074, "longest_run": "The learned potential PET-OMat, relaxation, and quasi-harmonic phonons in supercells (14-atom unit cell): 58 s on 4 vCPUs (AMD EPYC)"}], "the local density approximation": [{"method": "LDA", "program": "our DFT code", "structure_from": "LDA", "calculation": "small strains", "values": {"bulk modulus": 249, "isotropic shear modulus": 177, "isotropic Young's modulus": 429, "isotropic Poisson's ratio": 0.213, "elastic constant C₁₁": 403, "elastic constant C₁₂": 172, "elastic constant C₁₃": 172, "elastic constant C₃₃": 403, "elastic constant C₄₄": 235, "elastic constant C₆₆": 235}, "vCPU_hours": 0.073, "longest_run": "Our DFT code, LDA relaxation in a fixed cell for the elastic constants (14 atoms, 5×5×5 k-mesh, 5 steps): 36 s on 4 vCPUs (AMD EPYC)"}], "GGAs": [{"method": "AM05", "program": "VASP 6.6.1", "structure_from": "AM05", "calculation": "small strains", "values": {"bulk modulus": 233, "isotropic shear modulus": 169, "isotropic Young's modulus": 408, "isotropic Poisson's ratio": 0.208, "elastic constant C₁₁": 378, "elastic constant C₁₂": 160, "elastic constant C₁₃": 160, "elastic constant C₃₃": 378, "elastic constant C₄₄": 226, "elastic constant C₆₆": 226}}, {"method": "BLYP", "program": "our DFT code", "structure_from": "BLYP", "calculation": "small strains", "values": {"bulk modulus": 185, "isotropic shear modulus": 147, "isotropic Young's modulus": 349, "isotropic Poisson's ratio": 0.186, "elastic constant C₁₁": 308, "elastic constant C₁₂": 124, "elastic constant C₁₃": 124, "elastic constant C₃₃": 308, "elastic constant C₄₄": 202, "elastic constant C₆₆": 202}, "vCPU_hours": 0.048, "longest_run": "Our DFT code, BLYP relaxation in a fixed cell for the elastic constants (14 atoms, 5×5×5 k-mesh, 4 steps): 25 s on 4 vCPUs (AMD EPYC)"}, {"method": "PBE", "program": "our DFT code", "structure_from": "PBE", "calculation": "small strains", "values": {"bulk modulus": 213, "isotropic shear modulus": 158, "isotropic Young's modulus": 379, "isotropic Poisson's ratio": 0.203, "elastic constant C₁₁": 347, "elastic constant C₁₂": 145, "elastic constant C₁₃": 145, "elastic constant C₃₃": 347, "elastic constant C₄₄": 213, "elastic constant C₆₆": 213}, "vCPU_hours": 0.048, "longest_run": "Our DFT code, PBE relaxation in a fixed cell for the elastic constants (14 atoms, 5×5×5 k-mesh, 4 steps): 26 s on 4 vCPUs (AMD EPYC)"}, {"method": "PBEsol", "program": "our DFT code", "structure_from": "PBEsol", "calculation": "small strains", "values": {"bulk modulus": 234, "isotropic shear modulus": 167, "isotropic Young's modulus": 405, "isotropic Poisson's ratio": 0.211, "elastic constant C₁₁": 378, "elastic constant C₁₂": 161, "elastic constant C₁₃": 161, "elastic constant C₃₃": 378, "elastic constant C₄₄": 224, "elastic constant C₆₆": 224}, "vCPU_hours": 0.071, "longest_run": "Our DFT code, PBEsol relaxation in a fixed cell for the elastic constants (14 atoms, 5×5×5 k-mesh, 5 steps): 34 s on 4 vCPUs (AMD EPYC)"}, {"method": "PBEsol, Reuss's bound at 300 K, on the crystal relaxed again in that", "program": "Our DFT code; the learned potential PET-OMAD; the learned potential PET-MAD; the learned potential PET-OMat", "relaxed_again_from": "r²SCAN", "calculation": "quasi-harmonic phonons", "notes": ["Learned potentials only chose its wavevectors and screened its stability."], "values": {"bulk modulus": 224}, "details": {"bulk modulus": "and 233.4 at 0 K without vibrations"}, "vCPU_hours": 0.82, "longest_run": "Our DFT code, PBEsol single point (28 atoms, 90 k-points): 21 s on 16 vCPUs (Intel Xeon)"}, {"method": "revPBE", "program": "our DFT code", "structure_from": "revPBE", "calculation": "small strains", "values": {"bulk modulus": 203, "isotropic shear modulus": 153, "isotropic Young's modulus": 367, "isotropic Poisson's ratio": 0.199, "elastic constant C₁₁": 333, "elastic constant C₁₂": 138, "elastic constant C₁₃": 138, "elastic constant C₃₃": 333, "elastic constant C₄₄": 207, "elastic constant C₆₆": 207}, "vCPU_hours": 0.037, "longest_run": "Our DFT code, revPBE relaxation in a fixed cell for the elastic constants (14 atoms, 5×5×5 k-mesh, 4 steps): 17 s on 4 vCPUs (AMD EPYC)"}, {"method": "RPBE", "program": "our DFT code", "structure_from": "RPBE", "calculation": "small strains", "values": {"bulk modulus": 200, "isotropic shear modulus": 151, "isotropic Young's modulus": 362, "isotropic Poisson's ratio": 0.198, "elastic constant C₁₁": 328, "elastic constant C₁₂": 136, "elastic constant C₁₃": 136, "elastic constant C₃₃": 328, "elastic constant C₄₄": 205, "elastic constant C₆₆": 205}, "vCPU_hours": 0.041, "longest_run": "Our DFT code, RPBE relaxation in a fixed cell for the elastic constants (14 atoms, 5×5×5 k-mesh, 4 steps): 19 s on 4 vCPUs (AMD EPYC)"}], "GGAs with dispersion forces": [{"method": "BEEF-vdW", "program": "VASP 6.6.1", "structure_from": "BEEF-vdW", "calculation": "small strains", "values": {"bulk modulus": 205, "isotropic shear modulus": 157, "isotropic Young's modulus": 376, "isotropic Poisson's ratio": 0.194, "elastic constant C₁₁": 339, "elastic constant C₁₂": 138, "elastic constant C₁₃": 138, "elastic constant C₃₃": 339, "elastic constant C₄₄": 212, "elastic constant C₆₆": 212}}, {"method": "optB86b-vdW", "program": "VASP 6.6.1", "structure_from": "optB86b-vdW", "calculation": "small strains", "values": {"bulk modulus": 222, "isotropic shear modulus": 163, "isotropic Young's modulus": 393, "isotropic Poisson's ratio": 0.205, "elastic constant C₁₁": 362, "elastic constant C₁₂": 152, "elastic constant C₁₃": 152, "elastic constant C₃₃": 362, "elastic constant C₄₄": 219, "elastic constant C₆₆": 219}}, {"method": "optB88-vdW", "program": "VASP 6.6.1", "structure_from": "optB88-vdW", "calculation": "small strains", "values": {"bulk modulus": 212, "isotropic shear modulus": 159, "isotropic Young's modulus": 382, "isotropic Poisson's ratio": 0.2, "elastic constant C₁₁": 348, "elastic constant C₁₂": 144, "elastic constant C₁₃": 144, "elastic constant C₃₃": 348, "elastic constant C₄₄": 215, "elastic constant C₆₆": 215}}, {"method": "PBE+D3", "program": "our DFT code", "structure_from": "PBE+D3", "calculation": "small strains", "values": {"bulk modulus": 225, "isotropic shear modulus": 164, "isotropic Young's modulus": 396, "isotropic Poisson's ratio": 0.206, "elastic constant C₁₁": 366, "elastic constant C₁₂": 154, "elastic constant C₁₃": 154, "elastic constant C₃₃": 366, "elastic constant C₄₄": 221, "elastic constant C₆₆": 221}, "vCPU_hours": 0.039, "longest_run": "Our DFT code, PBE+D3 relaxation in a fixed cell for the elastic constants (14 atoms, 5×5×5 k-mesh, 5 steps): 19 s on 4 vCPUs (AMD EPYC)"}, {"method": "rev-vdW-DF2", "program": "VASP 6.6.1", "structure_from": "rev-vdW-DF2", "calculation": "small strains", "values": {"bulk modulus": 219, "isotropic shear modulus": 162, "isotropic Young's modulus": 390, "isotropic Poisson's ratio": 0.203, "elastic constant C₁₁": 358, "elastic constant C₁₂": 149, "elastic constant C₁₃": 149, "elastic constant C₃₃": 358, "elastic constant C₄₄": 218, "elastic constant C₆₆": 218}}, {"method": "revPBE+D3", "program": "our DFT code", "structure_from": "revPBE+D3", "calculation": "small strains", "values": {"bulk modulus": 228, "isotropic shear modulus": 166, "isotropic Young's modulus": 401, "isotropic Poisson's ratio": 0.206, "elastic constant C₁₁": 370, "elastic constant C₁₂": 156, "elastic constant C₁₃": 156, "elastic constant C₃₃": 370, "elastic constant C₄₄": 223, "elastic constant C₆₆": 223}, "vCPU_hours": 0.042, "longest_run": "Our DFT code, revPBE+D3 relaxation in a fixed cell for the elastic constants (14 atoms, 5×5×5 k-mesh, 5 steps): 21 s on 4 vCPUs (AMD EPYC)"}, {"method": "rVV10", "program": "VASP 6.6.1", "structure_from": "rVV10", "calculation": "small strains", "values": {"bulk modulus": 196, "isotropic shear modulus": 149, "isotropic Young's modulus": 356, "isotropic Poisson's ratio": 0.197, "elastic constant C₁₁": 321, "elastic constant C₁₂": 133, "elastic constant C₁₃": 133, "elastic constant C₃₃": 321, "elastic constant C₄₄": 202, "elastic constant C₆₆": 202}}, {"method": "vdW-DF-cx", "program": "VASP 6.6.1", "structure_from": "vdW-DF-cx", "calculation": "small strains", "values": {"bulk modulus": 229, "isotropic shear modulus": 166, "isotropic Young's modulus": 401, "isotropic Poisson's ratio": 0.209, "elastic constant C₁₁": 372, "elastic constant C₁₂": 158, "elastic constant C₁₃": 158, "elastic constant C₃₃": 372, "elastic constant C₄₄": 222, "elastic constant C₆₆": 222}}, {"method": "vdW-DF2", "program": "VASP 6.6.1", "structure_from": "vdW-DF2", "calculation": "small strains", "values": {"bulk modulus": 165, "isotropic shear modulus": 135, "isotropic Young's modulus": 319, "isotropic Poisson's ratio": 0.178, "elastic constant C₁₁": 278, "elastic constant C₁₂": 109, "elastic constant C₁₃": 109, "elastic constant C₃₃": 278, "elastic constant C₄₄": 186, "elastic constant C₆₆": 186}}, {"method": "vdW-DF3-opt2", "program": "VASP 6.6.1", "structure_from": "vdW-DF3-opt2", "calculation": "small strains", "values": {"bulk modulus": 221, "isotropic shear modulus": 163, "isotropic Young's modulus": 393, "isotropic Poisson's ratio": 0.203, "elastic constant C₁₁": 361, "elastic constant C₁₂": 151, "elastic constant C₁₃": 151, "elastic constant C₃₃": 361, "elastic constant C₄₄": 219, "elastic constant C₆₆": 219}}], "meta-GGAs": [{"method": "LAK", "program": "VASP 6.6.1", "structure_from": "LAK", "calculation": "small strains", "values": {"bulk modulus": 233, "isotropic shear modulus": 181, "isotropic Young's modulus": 431, "isotropic Poisson's ratio": 0.192, "elastic constant C₁₁": 392, "elastic constant C₁₂": 153, "elastic constant C₁₃": 153, "elastic constant C₃₃": 392, "elastic constant C₄₄": 238, "elastic constant C₆₆": 238}}, {"method": "MS2", "program": "VASP 6.6.1", "structure_from": "MS2", "calculation": "small strains", "values": {"bulk modulus": 253, "isotropic shear modulus": 176, "isotropic Young's modulus": 430, "isotropic Poisson's ratio": 0.217, "elastic constant C₁₁": 403, "elastic constant C₁₂": 178, "elastic constant C₁₃": 178, "elastic constant C₃₃": 403, "elastic constant C₄₄": 239, "elastic constant C₆₆": 239}}, {"method": "OFR2", "program": "VASP 6.6.1", "structure_from": "OFR2", "calculation": "small strains", "values": {"bulk modulus": 234, "isotropic shear modulus": 168, "isotropic Young's modulus": 407, "isotropic Poisson's ratio": 0.21, "elastic constant C₁₁": 380, "elastic constant C₁₂": 161, "elastic constant C₁₃": 161, "elastic constant C₃₃": 380, "elastic constant C₄₄": 224, "elastic constant C₆₆": 224}}, {"method": "revTPSS", "program": "VASP 6.6.1", "structure_from": "revTPSS", "calculation": "small strains", "values": {"bulk modulus": 234, "isotropic shear modulus": 162, "isotropic Young's modulus": 395, "isotropic Poisson's ratio": 0.219, "elastic constant C₁₁": 374, "elastic constant C₁₂": 164, "elastic constant C₁₃": 164, "elastic constant C₃₃": 374, "elastic constant C₄₄": 218, "elastic constant C₆₆": 218}}, {"method": "r²SCAN", "program": "our DFT code", "structure_from": "r²SCAN", "calculation": "small strains", "values": {"bulk modulus": 247, "isotropic shear modulus": 182, "isotropic Young's modulus": 438, "isotropic Poisson's ratio": 0.205, "elastic constant C₁₁": 404, "elastic constant C₁₂": 169, "elastic constant C₁₃": 169, "elastic constant C₃₃": 404, "elastic constant C₄₄": 244, "elastic constant C₆₆": 244}, "vCPU_hours": 0.098, "longest_run": "Our DFT code, r²SCAN relaxation in a fixed cell for the elastic constants (14 atoms, 5×5×5 k-mesh, 4 steps): 13 s on 16 vCPUs (AMD EPYC)"}, {"method": "r²SCAN", "program": "VASP 6.6.1", "structure_from": "r²SCAN", "calculation": "small strains", "values": {"bulk modulus": 243, "isotropic shear modulus": 179, "isotropic Young's modulus": 432, "isotropic Poisson's ratio": 0.204, "elastic constant C₁₁": 398, "elastic constant C₁₂": 166, "elastic constant C₁₃": 166, "elastic constant C₃₃": 398, "elastic constant C₄₄": 240, "elastic constant C₆₆": 240}}, {"method": "r²SCAN+D3", "program": "our DFT code", "structure_from": "r²SCAN+D3", "calculation": "small strains", "values": {"bulk modulus": 253, "isotropic shear modulus": 185, "isotropic Young's modulus": 447, "isotropic Poisson's ratio": 0.206, "elastic constant C₁₁": 414, "elastic constant C₁₂": 173, "elastic constant C₁₃": 173, "elastic constant C₃₃": 414, "elastic constant C₄₄": 247, "elastic constant C₆₆": 247}, "vCPU_hours": 0.12, "longest_run": "Our DFT code, r²SCAN+D3 relaxation in a fixed cell for the elastic constants (14 atoms, 5×5×5 k-mesh, 5 steps): 63 s on 4 vCPUs (AMD EPYC)"}, {"method": "r²SCAN+D4", "program": "our DFT code", "structure_from": "r²SCAN+D4", "calculation": "small strains", "values": {"bulk modulus": 252, "isotropic shear modulus": 185, "isotropic Young's modulus": 446, "isotropic Poisson's ratio": 0.205, "elastic constant C₁₁": 412, "elastic constant C₁₂": 172, "elastic constant C₁₃": 172, "elastic constant C₃₃": 412, "elastic constant C₄₄": 247, "elastic constant C₆₆": 247}, "vCPU_hours": 0.12, "longest_run": "Our DFT code, r²SCAN+D4 relaxation in a fixed cell for the elastic constants (14 atoms, 5×5×5 k-mesh, 5 steps): 62 s on 4 vCPUs (AMD EPYC)"}, {"method": "r²SCAN+rVV10", "program": "our DFT code", "structure_from": "r²SCAN+rVV10", "calculation": "small strains", "values": {"bulk modulus": 252, "isotropic shear modulus": 183, "isotropic Young's modulus": 443, "isotropic Poisson's ratio": 0.207, "elastic constant C₁₁": 410, "elastic constant C₁₂": 173, "elastic constant C₁₃": 173, "elastic constant C₃₃": 410, "elastic constant C₄₄": 245, "elastic constant C₆₆": 245}, "vCPU_hours": 0.098, "longest_run": "Our DFT code, r²SCAN+rVV10 relaxation in a fixed cell for the elastic constants (14 atoms, 5×5×5 k-mesh, 4 steps): 11 s on 16 vCPUs (AMD EPYC)"}, {"method": "r²SCAN, Reuss's bound at 300 K", "program": "Our DFT code; the learned potential PET-OMAD; the learned potential PET-MAD; the learned potential PET-OMat", "structure_from": "r²SCAN", "calculation": "quasi-harmonic phonons", "notes": ["Learned potentials only chose its wavevectors and screened its stability."], "values": {"bulk modulus": 238}, "details": {"bulk modulus": "and 247.3 at 0 K without vibrations"}, "vCPU_hours": 1.3, "longest_run": "Our DFT code, r²SCAN single point (28 atoms, 60 k-points): 59 s on 16 vCPUs (Intel Xeon)"}, {"method": "SCAN", "program": "VASP 6.6.1", "structure_from": "SCAN", "calculation": "small strains", "values": {"bulk modulus": 241, "isotropic shear modulus": 182, "isotropic Young's modulus": 435, "isotropic Poisson's ratio": 0.199, "elastic constant C₁₁": 399, "elastic constant C₁₂": 162, "elastic constant C₁₃": 162, "elastic constant C₃₃": 399, "elastic constant C₄₄": 242, "elastic constant C₆₆": 242}}], "hybrid functionals": [{"method": "B3LYP", "program": "our DFT code", "structure_from": "B3LYP", "calculation": "small strains in a hybrid", "notes": ["Our DFT code strained the relaxed crystal in B3LYP. Its stresses are corrected for a coarse k-mesh by runs of r²SCAN."], "values": {"bulk modulus": 231, "isotropic shear modulus": 174, "isotropic Young's modulus": 418, "isotropic Poisson's ratio": 0.198, "elastic constant C₁₁": 378, "elastic constant C₁₂": 157, "elastic constant C₁₃": 157, "elastic constant C₃₃": 378, "elastic constant C₄₄": 237, "elastic constant C₆₆": 237}, "vCPU_hours": 0.2, "longest_run": "Our DFT code, B3LYP relaxation in a fixed cell for the elastic constants (14 atoms, 4×4×4 k-mesh, 2 steps): 16 s on 16 vCPUs (AMD EPYC)"}, {"method": "HSE06", "program": "our DFT code", "structure_from": "HSE06", "calculation": "small strains in HSE06", "notes": ["Our DFT code strained the relaxed crystal in HSE06. Its stresses are corrected for a coarse k-mesh by runs of r²SCAN."], "values": {"bulk modulus": 259, "isotropic shear modulus": 185, "isotropic Young's modulus": 449, "isotropic Poisson's ratio": 0.211, "elastic constant C₁₁": 420, "elastic constant C₁₂": 179, "elastic constant C₁₃": 179, "elastic constant C₃₃": 420, "elastic constant C₄₄": 248, "elastic constant C₆₆": 248}, "vCPU_hours": 1.2, "longest_run": "Our DFT code, HSE06 relaxation in a fixed cell for the elastic constants (14 atoms, 4×4×4 k-mesh, 3 steps): 2.5 min on 16 vCPUs (Intel Xeon)"}, {"method": "HSE06+D3", "program": "our DFT code", "structure_from": "HSE06+D3", "calculation": "small strains in HSE06", "notes": ["Our DFT code strained the relaxed crystal in HSE06+D3. Its stresses are corrected for a coarse k-mesh by runs of r²SCAN+rVV10."], "values": {"bulk modulus": 273, "isotropic shear modulus": 192, "isotropic Young's modulus": 467, "isotropic Poisson's ratio": 0.215, "elastic constant C₁₁": 440, "elastic constant C₁₂": 189, "elastic constant C₁₃": 189, "elastic constant C₃₃": 440, "elastic constant C₄₄": 256, "elastic constant C₆₆": 256}, "vCPU_hours": 0.74, "longest_run": "Our DFT code, HSE06+D3 relaxation in a fixed cell for the elastic constants (14 atoms, 4×4×4 k-mesh, 2 steps): 69 s on 16 vCPUs (AMD EPYC)"}, {"method": "HSEsol", "program": "our DFT code", "structure_from": "HSEsol", "calculation": "small strains in a hybrid", "notes": ["Our DFT code strained the relaxed crystal in HSEsol. Its stresses are corrected for a coarse k-mesh by runs of r²SCAN."], "values": {"bulk modulus": 272, "isotropic shear modulus": 192, "isotropic Young's modulus": 466, "isotropic Poisson's ratio": 0.215, "elastic constant C₁₁": 439, "elastic constant C₁₂": 188, "elastic constant C₁₃": 188, "elastic constant C₃₃": 439, "elastic constant C₄₄": 254, "elastic constant C₆₆": 254}, "vCPU_hours": 0.97, "longest_run": "Our DFT code, HSEsol relaxation in a fixed cell for the elastic constants (14 atoms, 4×4×4 k-mesh, 3 steps): 2.3 min on 16 vCPUs (Intel Xeon)"}, {"method": "PBE0", "program": "our DFT code", "structure_from": "PBE0", "calculation": "small strains in a hybrid", "notes": ["Our DFT code strained the relaxed crystal in PBE0. Its stresses are corrected for a coarse k-mesh by runs of r²SCAN."], "values": {"bulk modulus": 260, "isotropic shear modulus": 186, "isotropic Young's modulus": 451, "isotropic Poisson's ratio": 0.212, "elastic constant C₁₁": 421, "elastic constant C₁₂": 180, "elastic constant C₁₃": 180, "elastic constant C₃₃": 421, "elastic constant C₄₄": 248, "elastic constant C₆₆": 248}, "vCPU_hours": 0.3, "longest_run": "Our DFT code, PBE0 relaxation in a fixed cell for the elastic constants (14 atoms, 4×4×4 k-mesh, 3 steps): 29 s on 16 vCPUs (Intel Xeon)"}, {"method": "r²SCAN0", "program": "our DFT code", "structure_from": "r²SCAN0", "calculation": "small strains in a hybrid", "notes": ["Our DFT code strained the relaxed crystal in r²SCAN0. Its stresses are corrected for a coarse k-mesh by runs of r²SCAN."], "values": {"bulk modulus": 280, "isotropic shear modulus": 200, "isotropic Young's modulus": 484, "isotropic Poisson's ratio": 0.211, "elastic constant C₁₁": 453, "elastic constant C₁₂": 193, "elastic constant C₁₃": 193, "elastic constant C₃₃": 453, "elastic constant C₄₄": 266, "elastic constant C₆₆": 266}, "vCPU_hours": 0.26, "longest_run": "Our DFT code, r²SCAN0 relaxation in a fixed cell for the elastic constants (14 atoms, 4×4×4 k-mesh, 3 steps): 24 s on 16 vCPUs (AMD EPYC)"}, {"method": "r²SCANh", "program": "our DFT code", "structure_from": "r²SCANh", "calculation": "small strains in a hybrid", "notes": ["Our DFT code strained the relaxed crystal in r²SCANh. Its stresses are corrected for a coarse k-mesh by runs of r²SCAN."], "values": {"bulk modulus": 261, "isotropic shear modulus": 189, "isotropic Young's modulus": 458, "isotropic Poisson's ratio": 0.208, "elastic constant C₁₁": 425, "elastic constant C₁₂": 179, "elastic constant C₁₃": 179, "elastic constant C₃₃": 425, "elastic constant C₄₄": 253, "elastic constant C₆₆": 253}, "vCPU_hours": 0.19, "longest_run": "Our DFT code, r²SCAN relaxation in a fixed cell for the elastic constants (14 atoms, 5×5×5 k-mesh, 3 steps): 17 s on 4 vCPUs (Intel Xeon)"}], "the RPA": [{"method": "RPA", "program": "VASP 6.6.1; our DFT code", "structure_from": "r²SCAN", "calculation": "the RPA on the bulk modulus", "uncertainty_of_the_calculation": {"bulk modulus": 16}, "values": {"bulk modulus": 254}}], "quantum Monte Carlo and coupled clusters": [{"method": "AFQMC, under hydrostatic pressure", "program": "Our DFT code; VASP 6.6.1", "structure_from": "r²SCAN", "calculation": "AFQMC on the volume", "qualified_as": {"bulk modulus": "in a supercell of 14 atoms, carried to the infinite crystal by the RPA"}, "uncertainty_of_the_calculation": {"bulk modulus": 17}, "notes": ["Our DFT code calculated the energy by auxiliary-field quantum Monte Carlo (AFQMC) at 8.96, 9.90 and 10.94 Å³ per atom, in a supercell of 14 atoms at one k-point, with a basis made from PBEsol's orbitals. VASP carried it to the infinite crystal by the random-phase approximation (RPA) on Hartree–Fock orbitals. At each volume, r²SCAN relaxed the atoms."], "values": {"bulk modulus": 255}}]}}